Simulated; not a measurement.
{"formula": "C24H22O12P4Rb2", "space_group": "P-1", "property": "effective masses", "method": {"name": "r²SCAN+rVV10 without spin–orbit coupling or phonons, as the bare bands' conductivity masses, averaged over each edge's carriers at 300 K", "program": "The DFT code and BoltzTraP2 26.3.1"}, "notes": ["A carrier's mass is the harmonic mean over directions.", "The distance to the next band is the least at one k-point, among the states within 0.1 eV of the edge.", "A density-of-states mass gives the effective density of states at 300 K, and can lie under the conductivity mass where a band isn't parabolic.", "Values are capped at 50 mₑ. A heavier mass is only rough, and the interpolation's noise can make it far too light.", "Coordinates of k are in the reciprocal axes of the conventional cell.", "The remaining notes are on the crystal's structure and ground state.", "The gap in r²SCAN+rVV10 is typically 20 to 30% too narrow, by our tests."], "caution": "Some of these results are doubtful; see the notes after them.", "structure": {"cell": {"a": 5.887, "b": 7.544, "c": 15.11, "alpha": 102.46, "beta": 93.81, "gamma": 93.28}, "sites": [["Rb", "2i", 0.2193, 0.2278, 0.486], ["H", "2i", -0.0378, 0.5402, 0.3561], ["H", "2i", 0.033, 0.4721, 0.1792], ["H", "2i", 0.1136, 0.0267, 0.2672], ["H", "2i", 0.1346, 0.3814, 0.0238], ["H", "2i", 0.2407, 0.928, 0.1169], ["H", "2i", 0.217, 0.3092, 0.9004], ["H", "2i", 0.3173, 0.2232, 0.7457], ["H", "2i", 0.3451, 0.8558, 0.9972], ["H", "2i", 0.4045, 1.0085, 0.617], ["H", "2i", 0.4738, 0.7607, 0.8453], ["H", "2i", 0.4318, 0.4341, 0.3628], ["C", "2i", 0.0108, 0.0518, 0.2094], ["C", "2i", 0.04, 0.9717, 0.954], ["C", "2i", 0.0838, 0.9964, 0.1231], ["C", "2i", 0.1905, 0.8595, 0.778], ["C", "2i", 0.198, 0.5203, 0.162], ["C", "2i", 0.2423, 0.8834, 0.9403], ["C", "2i", 0.2568, 0.4692, 0.0731], ["C", "2i", 0.3167, 0.8285, 0.854], ["C", "2i", 0.349, 0.6324, 0.2287], ["C", "2i", 0.3821, 0.3595, 0.8848], ["C", "2i", 0.4397, 0.3087, 0.796], ["C", "2i", 0.4682, 0.5277, 0.0474], ["P", "2i", 0.2769, 0.775, 0.6661], ["P", "2i", 0.2819, 0.6985, 0.3447], ["O", "2i", 0.0179, 0.668, 0.3453], ["O", "2i", 0.1094, 0.6207, 0.6162], ["O", "2i", 0.2536, 0.9331, 0.6128], ["O", "2i", 0.3617, 0.8934, 0.3849], ["O", "2i", 0.3981, 0.5716, 0.3993], ["O", "2i", 0.4752, 0.2681, 0.3258]], "relaxed_in": "r²SCAN+rVV10", "starting_structure": "a measured one from the Crystallography Open Database"}, "values": {"electron_mass_mₑ": 9.4, "electron_masses_by_direction_mₑ": {"at 7° from a": 4.1, "at 10° from the normal to the ac plane": 21, "at 6° from the normal to the ab plane": 42}, "electron_density_of_states_mass_mₑ": 7.8, "effective_density_of_conduction_states_at_300_K_per_cm3": 5.5e+20, "conduction_bottom_at": "near k = (0.42, 0.19, −0.65)", "distance_to_the_next_conduction_band_eV": 0.09, "hole_mass_mₑ": 14, "hole_masses_by_direction_mₑ": {"at 21° from the normal to the bc plane": 6.1, "at 17° from [1−10]": 26, "normal to the ab plane": "over 50"}, "hole_density_of_states_mass_mₑ": 8.7, "effective_density_of_valence_states_at_300_K_per_cm3": 6.5e+20, "valence_top_at": "zone-boundary point k = (0.5, −0.5, 0.5)", "distance_to_the_next_valence_band_eV": 0.14}, "ground_state": {"method": "r²SCAN+rVV10", "program": "dft", "energy_above_hull_meV_per_atom": 110, "magnetic_order": "none"}, "notes_on_the_results": {"notes": ["Holes, whose edge lies at the zone-boundary point k = (0.5, −0.5, 0.5): 6.12 mₑ at 21° from the normal to the bc plane, 26.1 at 17° from [1−10] and 120 normal to the ab plane, with a harmonic mean of 14.3. Their density-of-states mass, with all bands and valleys, is 8.72 mₑ. At the edge's own wavevector, the next band lies 0.23 eV lower. Among the states within 0.1 eV of the edge, that vertical distance falls to about 0.14 eV."], "on_the_method": {"known_error": "We have no test on bands as narrow as its electrons' and holes', whose masses depend strongly on the functional, and whose real carriers often hop as small polarons."}}, "run_times": {"this_property": ["r²SCAN+rVV10 single point with band energies, 5 runs (64 atoms, 18 k-points): from 14 s (bands at 1 k-point) to 97 s (bands at 320 k-points) on 16 vCPUs (AMD EPYC), summing to 5.1 min.", "BoltzTraP2, band interpolation and Boltzmann transport (64 atoms, 4 bands, 254 irreducible k-points): 2 s on 4 vCPUs (Intel Xeon).", "Together these used 82 vCPU-minutes."]}}